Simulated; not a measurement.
{"formula": "Zr10FeSb5", "space_group": "I422", "property": "altermagnetism and spin splitting", "method": {"name": "r²SCAN", "program": "dft", "known_error": "Its classing of a given order agreed with a second analysis for all 137 antiferromagnets in our tests, so it is as sure as the calculated order and structure."}, "notes": ["The values leave out spin–orbit coupling.", "The remaining notes are on the crystal's structure and ground state.", "r²SCAN puts the magnetic metals Cr, Fe and Co too low in energy beside many of their compounds, so one that has been made can seem unstable, most of all where that element is among its competing phases.", "r²SCAN can give a metal moments that are too large, or that the real one lacks, and can choose the wrong order."], "caution": "The crystal's structure or ground state is in some doubt; see the notes after the results.", "values": {"is_altermagnet": false, "largest_spin_moment_within_a_sphere_μB": 2.78}, "structure": {"cell": {"a": 11.167, "c": 5.565}, "sites": [["Zr", "4c", 0, 0.5, 0], ["Zr", "16k", 0.0769, 0.2149, 0.7583], ["Fe", "2a", 0, 0, 0], ["Sb", "2b", 0, 0, 0.5], ["Sb", "8j", 0.337, 0.837, 0.25]], "relaxed_in": "r²SCAN", "starting_structure": "a guess, made by putting other elements into a structure that a learned potential had relaxed, and scaling its cell"}, "ground_state": {"method": "r²SCAN", "program": "dft", "energy_above_hull_meV_per_atom": 2, "magnetic_order": "antiferromagnetic", "kind_of_order_is_decided_in_this_method": false}, "notes_on_the_results": {"notes": ["In the calculated order, spins are parallel out to 5.57 Å, and opposed in half of the Fe–Fe pairs at 8.37 Å and in none at 11.13 Å. The real crystal's pattern can be another.", "It isn't an altermagnet, since a translation takes one spin's atoms to the other's, which makes the two spins' bands the same at every k-point. None of the orders that were searched is one.", "The remaining notes are on the crystal's structure and ground state.", "The magnetic order is undecided, since the lowest states are too close to rank with confidence."]}}